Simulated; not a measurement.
{"material": "amorphous SiO₂/largely crystalline HfO₂ with an oxide layer of 50% Mg and 50% Sm", "family": "dipole layers between amorphous silica and largely crystalline hafnia", "design": {"dopant": "Mg", "codopant": "Sm", "share": 50}, "added_cations_1e14_per_cm2": {"Mg": 3.63, "Sm": 3.63}, "method": "Learned potentials made this structure. NEP89 quenched the two films, and PET-MAD relaxed them, and then, with every mass set to 25 u, melted the middle of the stack at 5000 K, held it at 3200 K for 4.5 ps, cooled it to 1400 K in 9 ps and then to 100 K, and relaxed it. r²SCAN in our DFT code at 500 eV (PAW, Γ point, dipole correction) then relaxed it for up to 12 steps, towards 0.12 eV/Å. Atoms tagged 0 stayed where the potentials put them, and those tagged 2 moved as one body. The undoped stacks' and crystalline oxides' values were calculated beforehand in our DFT code, with the same PAW files. A threshold shift is the vacuum step of a blank, which is the same stack with a layer of HfO₂, less this stack's. The learned potential is poor for open 4f shells, so it melted Y in place of Sm, and only the DFT relaxation tells the two apart. There Sm is trivalent, with its 4f electrons held in the core, so their levels are left out of the gap.", "check_against_measurements": "This method missed its check: for six elements, differences between mean shifts were 0.32 V off, where 0.25 was allowed and predicting no change gives 0.44. That supports a large change's direction, and not its size. The other quantities are unchecked. No measured shift was compared for Sm.", "limits": "There is no silicon channel, gate metal or fixed charge, and the layer was put at the interface by hand. The potentials have no explicit long-range electrostatics. PET-MAD's energies favour large dipoles more than r²SCAN's do, so it probably exaggerates differences between layers. The slab's free faces can set its gap. The melt's height is fixed by an assumed volume for each oxide, which the added thickness mostly repeats.", "note": "This is one small glass. Its step scatters from glass to glass by 0.6 to 1.2 V, depending on the layer, so only the mean of many is a prediction. A state's shares are as our DFT code divides it among the atoms, and another division would give other shares.", "caution": "Some of these results are doubtful; see the notes after them.", "zero_of_the_shifts": "The blank only adds HfO₂ to HfO₂, which should shift nothing, yet its vacuum step lies 0.26 ± 0.05 V from that of the stack with no layer, for an unknown cause. So the zero of these shifts is unsure by about that much, and those from the blank were mostly more negative than the measured ones.", "threshold_shift_of_all_cells_V": {"mean": -0.436, "standard_error": 0.072, "cells": 128, "mean_from_the_stack_with_no_layer": -0.172}, "r2SCAN": {"vacuum_step_hafnia_less_silica_eV": -0.645, "slab_gap_eV": 4.201, "highest_filled_state_shares": {"O": 0.94, "Si": 0.0, "Hf": 0.05, "Mg": 0.0, "Sm": 0.0}, "lowest_empty_state_shares": {"O": 0.65, "Si": 0.19, "Hf": 0.01, "Mg": 0.02, "Sm": 0.12}, "threshold_shift_V": -0.103, "largest_force_left_eV_per_angstrom": 0.098, "dopants": {"Mg": {"effective_coordination_number": 4.19, "oxygen_bond_angstrom": 1.995, "share_of_its_oxygens_on_Si": 0.65, "share_of_its_oxygens_on_Hf": 0.47}, "Sm": {"effective_coordination_number": 5.06, "oxygen_bond_angstrom": 2.302, "share_of_its_oxygens_on_Si": 0.6, "share_of_its_oxygens_on_Hf": 0.45}}, "Si_O_Si_bridges": 41, "oxygens_on_one_Si": 14, "O_O_bonds": 0}, "structure_from_the_learned_potentials": {"cell_angstrom": [10.5, 10.5, 28.0], "elements": "O Si Si O Si Si O O O O O O O O Si Si O Si O O Si O Si O O O O O O O O O Si Si Si Si O Si O O O O O O O O O Si Si Si O O Si O Si Si Si O O Si O Si O O O O O O O O Si O O O O Hf O Hf Hf O O Hf O O Hf O O O O O O O O O Hf O O O O Hf Hf O Hf Hf Hf O O Hf O Hf O O Hf Hf Hf O Hf O Hf Hf O Hf O O O O O O O O O O O O Hf O O Hf O O Hf Hf O O Mg Mg O O Sm Sm O Mg O O O O O Sm O Mg Sm O", "tags": "001111010100100111101010100001111000001110011111100001000101111000001001212112212111211222221112121212211222212222211212111111122121111222211212111111111111111111", "positions_angstrom": [[3.792, 8.636, 7.468], [7.759, 6.128, 5.735], [9.775, 1.251, 9.309], [4.72, 9.681, 11.765], [10.322, 8.842, 8.664], [2.194, 8.757, 10.516], [2.529, 9.743, 5.538], [4.152, 5.166, 9.682], [0.84, 8.974, 7.342], [9.581, 7.404, 8.725], [9.82, 1.981, 7.87], [0.315, 0.647, 5.85], [0.618, 8.895, 10.092], [5.934, 2.507, 5.444], [5.158, 8.145, 8.209], [4.851, 0.75, 11.253], [10.132, 3.487, 12.503], [3.257, 0.756, 8.908], [5.239, 1.68, 12.495], [5.305, 6.587, 7.826], [7.875, 9.275, 12.924], [7.894, 6.068, 7.346], [3.499, 6.061, 10.904], [7.062, 10.428, 5.398], [6.49, 3.197, 9.43], [6.581, 5.103, 5.286], [7.075, 1.338, 7.596], [5.059, 8.904, 5.161], [7.426, 7.683, 5.326], [5.456, 8.327, 9.755], [2.672, 7.265, 10.16], [6.073, 0.75, 10.159], [7.896, 3.579, 10.189], [0.003, 4.905, 5.873], [1.467, 10.311, 6.623], [2.9, 5.617, 5.668], [6.392, 8.9, 7.466], [5.436, 4.038, 5.752], [2.565, 5.07, 11.709], [4.632, 6.936, 11.772], [6.666, 10.034, 13.714], [0.161, 3.307, 5.72], [8.515, 2.015, 5.547], [3.513, 1.454, 10.456], [2.027, 9.14, 12.069], [8.659, 2.139, 10.097], [0.53, 1.279, 10.359], [8.814, 4.27, 13.07], [6.095, 1.713, 8.827], [7.073, 1.446, 5.978], [10.377, 5.223, 7.472], [4.625, 1.343, 8.176], [3.629, 8.592, 5.832], [8.71, 4.844, 9.518], [6.535, 8.962, 5.827], [9.963, 1.967, 6.25], [4.356, 5.309, 8.091], [2.9, 0.516, 14.823], [9.2, 5.596, 5.152], [1.592, 1.397, 14.364], [3.009, 9.773, 9.537], [5.501, 8.272, 11.362], [9.41, 10.186, 8.866], [1.372, 5.433, 5.2], [4.016, 4.548, 5.08], [2.956, 5.472, 7.293], [5.168, 4.098, 7.367], [2.117, 0.875, 7.697], [7.009, 8.213, 11.969], [3.246, 7.139, 5.26], [9.157, 5.873, 8.325], [9.04, 5.774, 13.443], [4.312, 7.458, 22.92], [2.568, 3.28, 17.372], [0.814, 10.273, 22.875], [5.853, 10.466, 18.773], [0.714, 8.374, 15.386], [0.814, 3.653, 21.385], [4.314, 8.904, 21.398], [0.809, 0.137, 17.137], [6.066, 5.068, 20.903], [2.527, 4.882, 18.69], [5.841, 6.966, 18.191], [6.381, 1.684, 18.003], [4.313, 3.652, 21.387], [0.603, 1.975, 15.483], [2.495, 8.757, 17.413], [6.066, 10.318, 20.913], [0.813, 5.018, 22.86], [7.811, 10.272, 22.874], [7.816, 5.019, 22.86], [2.564, 5.066, 20.904], [9.479, 6.68, 16.956], [7.26, 7.507, 15.711], [2.383, 10.33, 18.746], [7.811, 2.214, 22.916], [8.04, 6.416, 18.998], [7.811, 7.459, 22.918], [8.398, 0.929, 15.172], [6.063, 6.314, 22.49], [7.669, 7.846, 17.591], [4.312, 2.212, 22.918], [0.814, 8.906, 21.4], [0.601, 2.411, 17.555], [9.95, 10.3, 15.447], [2.564, 2.538, 21.102], [9.564, 7.792, 21.108], [7.814, 8.905, 21.398], [9.562, 10.318, 20.918], [6.334, 5.135, 18.849], [6.063, 7.791, 21.107], [2.563, 10.319, 20.915], [9.563, 6.313, 22.49], [9.562, 1.071, 22.499], [2.563, 6.314, 22.49], [0.667, 8.999, 19.25], [9.634, 5.192, 18.622], [0.814, 2.214, 22.914], [9.697, 10.48, 18.821], [6.063, 1.067, 22.496], [4.254, 9.112, 19.246], [0.581, 7.945, 17.386], [0.608, 0.248, 13.687], [9.181, 1.534, 17.784], [0.743, 3.836, 19.22], [8.998, 8.787, 13.998], [7.76, 9.452, 19.202], [9.562, 2.539, 21.104], [4.318, 10.27, 22.872], [5.999, 9.333, 17.144], [4.314, 5.018, 22.86], [7.924, 3.919, 19.265], [0.948, 6.289, 18.547], [3.958, 0.991, 18.289], [4.274, 7.86, 17.288], [9.564, 5.066, 20.902], [6.062, 2.539, 21.103], [7.812, 3.654, 21.385], [2.564, 7.792, 21.108], [4.421, 4.041, 19.208], [4.691, 2.712, 17.334], [2.563, 1.069, 22.497], [9.298, 9.199, 17.168], [0.814, 7.459, 22.919], [0.15, 10.253, 11.785], [6.083, 8.956, 15.193], [7.701, 3.867, 11.781], [8.652, 10.434, 12.069], [7.457, 1.59, 13.207], [7.834, 2.752, 16.492], [4.263, 8.218, 15.286], [8.971, 6.976, 14.9], [3.393, 6.111, 17.444], [6.148, 4.182, 17.134], [9.741, 3.906, 17.08], [8.067, 3.409, 14.254], [2.326, 2.441, 13.367], [1.454, 3.216, 11.576], [0.914, 1.203, 19.263], [4.158, 1.9, 14.072], [2.491, 8.933, 14.273], [5.263, 2.269, 15.527]]}, "structure_after_r2SCAN": {"cell_angstrom": [10.5, 10.5, 28.0], "elements": "O Si Si O Si Si O O O O O O O O Si Si O Si O O Si O Si O O O O O O O O O Si Si Si Si O Si O O O O O O O O O Si Si Si O O Si O Si Si Si O O Si O Si O O O O O O O O Si O O O O Hf O Hf Hf O O Hf O O Hf O O O O O O O O O Hf O O O O Hf Hf O Hf Hf Hf O O Hf O Hf O O Hf Hf Hf O Hf O Hf Hf O Hf O O O O O O O O O O O O Hf O O Hf O O Hf Hf O O Mg Mg O O Sm Sm O Mg O O O O O Sm O Mg Sm O", "tags": "001111010100100111101010100001111000001110011111100001000101111000001001212112212111211222221112121212211222212222211212111111122121111222211212111111111111111111", "positions_angstrom": [[3.792, 8.636, 7.468], [7.759, 6.128, 5.735], [9.738, 1.214, 9.295], [4.712, 9.672, 11.74], [10.308, 8.836, 8.643], [2.202, 8.726, 10.46], [2.529, 9.743, 5.538], [4.147, 5.138, 9.676], [0.84, 8.974, 7.342], [9.573, 7.399, 8.714], [9.82, 1.981, 7.87], [0.315, 0.647, 5.85], [0.626, 8.874, 10.046], [5.934, 2.507, 5.444], [5.158, 8.145, 8.209], [4.834, 0.733, 11.225], [10.08, 3.436, 12.414], [3.26, 0.737, 8.893], [5.211, 1.689, 12.438], [5.305, 6.587, 7.826], [7.896, 9.241, 12.791], [7.894, 6.068, 7.346], [3.511, 6.064, 10.886], [7.062, 10.428, 5.398], [6.484, 3.2, 9.408], [6.581, 5.103, 5.286], [7.075, 1.338, 7.596], [5.059, 8.904, 5.161], [7.426, 7.683, 5.326], [5.446, 8.337, 9.742], [2.696, 7.243, 10.087], [6.073, 0.743, 10.148], [7.893, 3.58, 10.156], [0.003, 4.905, 5.873], [1.467, 10.311, 6.623], [2.9, 5.617, 5.668], [6.392, 8.9, 7.466], [5.436, 4.038, 5.752], [2.581, 5.111, 11.731], [4.631, 6.936, 11.749], [6.688, 9.991, 13.579], [0.161, 3.307, 5.72], [8.515, 2.015, 5.547], [3.493, 1.433, 10.429], [2.04, 9.093, 12.006], [8.63, 2.119, 10.087], [0.509, 1.209, 10.306], [8.823, 4.309, 12.994], [6.092, 1.712, 8.824], [7.073, 1.446, 5.978], [10.377, 5.223, 7.472], [4.625, 1.343, 8.176], [3.629, 8.592, 5.832], [8.729, 4.826, 9.491], [6.535, 8.962, 5.827], [9.963, 1.967, 6.25], [4.356, 5.309, 8.091], [2.915, 0.464, 14.789], [9.2, 5.596, 5.152], [1.603, 1.318, 14.304], [3.019, 9.752, 9.5], [5.499, 8.267, 11.343], [9.374, 10.162, 8.816], [1.372, 5.433, 5.2], [4.016, 4.548, 5.08], [2.956, 5.472, 7.293], [5.168, 4.098, 7.367], [2.117, 0.875, 7.697], [7.027, 8.156, 11.876], [3.246, 7.139, 5.26], [9.157, 5.873, 8.325], [9.111, 5.818, 13.283], [4.296, 7.312, 22.768], [2.564, 3.173, 17.234], [0.798, 10.127, 22.723], [5.833, 10.345, 18.634], [0.591, 8.137, 15.25], [0.798, 3.507, 21.233], [4.298, 8.758, 21.246], [0.821, 0.019, 16.964], [6.05, 4.922, 20.751], [2.517, 4.756, 18.562], [5.853, 6.854, 18.014], [6.335, 1.598, 17.966], [4.297, 3.506, 21.235], [0.603, 1.938, 15.379], [2.485, 8.648, 17.144], [6.049, 10.172, 20.761], [0.797, 4.872, 22.708], [7.795, 10.126, 22.722], [7.8, 4.873, 22.708], [2.548, 4.921, 20.752], [9.469, 6.554, 16.887], [7.36, 7.46, 15.558], [2.373, 10.191, 18.565], [7.795, 2.068, 22.764], [8.017, 6.3, 18.894], [7.795, 7.313, 22.766], [8.419, 0.882, 15.019], [6.046, 6.168, 22.338], [7.68, 7.733, 17.466], [4.295, 2.066, 22.766], [0.798, 8.76, 21.248], [0.594, 2.314, 17.433], [9.904, 10.203, 15.336], [2.548, 2.392, 20.95], [9.548, 7.646, 20.956], [7.797, 8.76, 21.246], [9.546, 10.172, 20.766], [6.311, 5.037, 18.72], [6.046, 7.645, 20.955], [2.546, 10.173, 20.763], [9.546, 6.167, 22.338], [9.546, 0.925, 22.347], [2.547, 6.168, 22.338], [0.674, 8.866, 19.089], [9.622, 5.084, 18.515], [0.797, 2.069, 22.762], [9.694, 10.355, 18.689], [6.046, 0.921, 22.344], [4.224, 8.962, 19.07], [0.585, 7.79, 17.269], [0.634, 0.16, 13.635], [9.198, 1.402, 17.656], [0.739, 3.704, 19.093], [9.026, 8.778, 13.861], [7.75, 9.318, 19.059], [9.546, 2.393, 20.952], [4.301, 10.124, 22.72], [6.016, 9.24, 16.999], [4.298, 4.872, 22.708], [7.902, 3.793, 19.069], [0.947, 6.161, 18.446], [3.937, 0.843, 18.123], [4.29, 7.746, 17.152], [9.548, 4.921, 20.75], [6.045, 2.393, 20.951], [7.796, 3.508, 21.233], [2.548, 7.647, 20.956], [4.396, 3.905, 19.081], [4.66, 2.594, 17.228], [2.547, 0.923, 22.345], [9.308, 9.084, 17.044], [0.797, 7.313, 22.767], [0.178, 10.174, 11.742], [6.137, 8.866, 15.053], [7.682, 3.923, 11.722], [8.686, 10.358, 11.901], [7.506, 1.616, 13.031], [7.799, 2.712, 16.41], [4.358, 8.058, 15.165], [9.119, 6.978, 14.792], [3.372, 6.019, 17.348], [6.043, 4.122, 17.01], [9.782, 3.822, 16.964], [8.076, 3.474, 14.18], [2.332, 2.362, 13.303], [1.477, 3.203, 11.48], [0.921, 1.057, 19.109], [4.162, 1.834, 14.029], [2.492, 8.795, 14.269], [5.32, 2.152, 15.447]]}, "notes_on_the_results": {"known_limit": "Where our DFT code holds a lanthanide's 4f shell in the core, it uses pslibrary's PAW files with an added f projector. That projector was set by agreement with VASP, so a repeat in VASP isn't wholly independent. "}, "run_times": ["melt and quench of 2 cells with the learned potential PET-MAD, 64 runs (162 atoms): 2,073 to 5,385 s each on 4 vCPUs (AMD EPYC, Intel Xeon).", "r²SCAN relaxation in our DFT code, 128 runs (162 atoms): 126 to 837 s each on 16 vCPUs (AMD EPYC, Intel Xeon).", "HSE06 single point in our DFT code, 4 runs (162 atoms): 454 to 574 s each on 16 vCPUs (AMD EPYC)."]}